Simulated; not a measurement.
{"formula": "LaCo2As2", "space_group": "I4/mmm", "property": "surface energy and work function", "of": {"face": "(1 0 1)", "termination": "half a plane of La, with Co at 0.95 Å beneath it as cut"}, "method": {"name": "r²SCAN on a slab", "program": "dft", "known_error": "In our r²SCAN tests on four faces of Fe and Ni, work functions were 0.25 to 1.0 eV too low, and Fe's mean surface energy matched measurement; other magnets' are untested."}, "notes": ["Those differ slightly, which adds to the error of any difference between the runs, and can by itself fail a check.", "The surface stress is rough: in our test on one face of a metal, it went from 0.8 to 1.9 N/m with the mesh and the thickness.", "The moments are sizes, for each element's outermost atoms, however deep those lie. Each is within a sphere whose radius is about 0.4 of its atom's shortest bond, so a change in that bond at the face changes the value by that alone.", "The cut leaves half of one plane on each side, and a face that ends in a whole plane can have very different values.", "The cut breaks 17.6 La–As (3.23 Å), 17.6 La–Co (3.30 Å), 8.8 Co–As (2.33 Å) and 8.8 Co–Co (2.88 Å) bonds per nm², for the two new faces together.", "The slab is bare and stoichiometric. A learned potential (PET-OMat) chose its cut and starting positions, from which r²SCAN relaxed it. A reconstruction may have been missed, and no other thickness was tried.", "The remaining notes are on the crystal's structure and ground state.", "r²SCAN puts the magnetic metals Cr, Fe and Co too low in energy beside many of their compounds, so one that has been made can seem unstable, most of all where that element is among its competing phases.", "r²SCAN can give a metal moments that are too large, or that the real one lacks, and can choose the wrong order."], "caution": "Some of these results are doubtful; see the notes after them.", "values": {"surface_energy_J_per_m2": 1.4, "work_function_eV": 2.95, "tensile_surface_stress_averaged_over_directions_N_per_m": 0.1, "outer_atoms_move_out_from_slab_middle_A": {"La": -0.24}, "moment_within_spheres_of_topmost_atoms_μB": {"Co": {"least": 0.41, "greatest": 1.35}}, "their_moment_within_spheres_in_the_crystal_μB": {"Co": 1.04}}, "structure": {"cell": {"a": 4.075, "c": 10.39}, "sites": [["La", "2a", 0, 0, 0], ["Co", "4d", 0, 0.5, 0.25], ["As", "4e", 0, 0, 0.359]], "relaxed_in": "r²SCAN", "starting_structure": "a calculated one from the Materials Project", "slab": {"atoms": 30, "thickness_A": 11.4, "surface_cell": {"a": 4.08, "b": 11.16, "gamma": 90.0}}}, "ground_state": {"method": "r²SCAN", "program": "dft", "energy_above_hull_meV_per_atom": 59, "magnetic_order": "ferromagnetic"}, "notes_on_the_results": {"notes": ["The slab was started in the crystal's magnetic order, and no other was tried, but the spins of some Co atoms near a face turned over.", "Another cut of this face gives 1.17 J/m².", "The remaining notes are on the crystal's structure and ground state.", "Learned potentials relaxed some other structures of this formula and put them higher, and DFT didn't calculate them, so one may still be lower."]}, "run_times": {"this_property": ["The learned potential PET-OMat, first guess at the structure, which DFT may not use (5 atoms): 9 s on 4 vCPUs (Intel Xeon).", "The learned potential PET-OMat, screening and relaxations of candidate slabs, 3 runs (at most 96 atoms): from 20 s (1 face) to 83 s (12 faces) on 16 vCPUs (Intel Xeon), summing to 2.3 min.", "r²SCAN relaxation in a fixed cell, 3 runs (spin-polarised, cell with vacuum): from 21 s (10 atoms, 81 k-points, 4 steps) to 3.5 min (20 atoms, 45 k-points, 11 steps) on 16 vCPUs (AMD EPYC), summing to 6.3 min.", "r²SCAN single point, 10 runs (spin-polarised): from 17 s (10 atoms, 196 k-points, cell with vacuum) to 1.9 min (10 atoms, 1,274 k-points) on 16 vCPUs (AMD EPYC), summing to 11 min.", "r²SCAN relaxation in a fixed cell, 2 runs (spin-polarised, cell with vacuum): 4.5 min (15 atoms, 81 k-points, 4 steps) and 28 min (30 atoms, 36 k-points, 9 steps) on 16 vCPUs (AMD EPYC).", "Together these used 14 vCPU-hours.", "These runs were for 5 cuts of its faces together."]}}